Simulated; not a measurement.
{"formula": "Cu2ZrIn", "space_group": "Fm-3m", "property": "surface energy and work function", "of": {"face": "(1 1 0)", "termination": "Cu2ZrIn, with Cu2ZrIn at 2.26 Å beneath it as cut"}, "method": {"name": "r²SCAN on a slab", "program": "dft", "known_error": "In our r²SCAN tests, work functions were 0.2 eV too low on average and up to 0.7 (37 faces of 16 crystals), and five elements' mean surface energies within 21% of measurement; compounds' are untested."}, "notes": ["The surface stress is rough: in our test on one face of a metal, it went from 0.8 to 1.9 N/m with the mesh and the thickness.", "The cut breaks 13.9 Cu–Cu (3.19 Å), 13.9 Cu–In (2.77 Å), 13.9 Cu–Zr (2.77 Å) and 13.9 Zr–In (3.19 Å) bonds per nm², for the two new faces together.", "The slab is bare and stoichiometric. A learned potential (PET-OMat) chose its cut and starting positions, from which r²SCAN relaxed it. A reconstruction may have been missed, and no other thickness was tried."], "values": {"surface_energy_J_per_m2": 1.58, "work_function_eV": 4.54, "tensile_surface_stress_averaged_over_directions_N_per_m": 2.3, "outer_atoms_move_out_from_slab_middle_A": {"Cu": -0.02, "Zr": -0.09, "In": 0.17}}, "structure": {"cell": {"a": 6.386}, "sites": [["Cu", "8c", 0.25, 0.25, 0.25], ["Zr", "4a", 0, 0, 0], ["In", "4b", 0.5, 0.5, 0.5]], "relaxed_in": "r²SCAN", "starting_structure": "a measured one from the Crystallography Open Database", "slab": {"atoms": 28, "thickness_A": 15.8, "surface_cell": {"a": 4.52, "b": 6.39, "gamma": 90.0}}}, "ground_state": {"method": "r²SCAN", "program": "dft", "energy_above_hull_meV_per_atom": 0, "magnetic_order": "none"}, "run_times": {"this_property": ["The learned potential PET-OMat, first guess at the structure, which DFT may not use (4 atoms): 9 s on 4 vCPUs (Intel Xeon).", "The learned potential PET-OMat, screening and relaxations of candidate slabs, 3 runs (at most 112 atoms): from 28 s (1 face) to 74 s (8 faces) on 16 vCPUs (AMD EPYC), summing to 2.2 min.", "r²SCAN relaxation in a fixed cell, 6 runs (cell with vacuum): from 18 s (16 atoms, 64 k-points, 4 steps) to 73 s (40 atoms, 32 k-points, 5 steps) on 16 vCPUs (AMD EPYC), summing to 3.3 min.", "r²SCAN single point, 4 runs (cell with vacuum): from 21 s (20 atoms, 144 k-points) to 64 s (40 atoms, 72 k-points) on 16 vCPUs (AMD EPYC), summing to 2.8 min.", "r²SCAN single point, 7 runs: from 31 s (4 atoms, 2,592 k-points) to 1.8 min (8 atoms, 1,512 k-points) on 4 vCPUs (AMD EPYC), summing to 7.0 min.", "Together these used 2.7 vCPU-hours.", "These runs were for 6 cuts of its faces together."]}}